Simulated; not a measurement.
{"formula": "RbTl2BiF6", "space_group": "P2_1/c", "property": "Bader charges", "method": {"name": "r²SCAN, with Bader's analysis of the density", "program": "our DFT code", "known_error": "In our tests on over 100 crystals, our DFT code's and VASP's mean charges of an element differed by 0.01 e in the median, and by about 0.3 e at most, in perchlorates, where our DFT code's match a calculation with all the electrons."}, "notes": ["A Bader charge is not an oxidation state: in a salt it's usually smaller, and in an alloy it also counts how the atoms share the space.", "Our own script averages the atoms' charges, and gives any maximum of the density on a bond between two like atoms of a non-metal or metalloid to those atoms.", "The values leave out spin–orbit coupling.", "The remaining notes are on the crystal's structure and ground state.", "Without spin–orbit coupling, the gap in r²SCAN of a compound of Pb, Bi or Po can be far wider than the real one, as it is in PbTe and Bi₂Te₃.", "With spin–orbit coupling a gap in r²SCAN is usually too narrow, so it needn't be nearer the real one than the gap without."], "values": {"mean_charges_e": {"Rb": 0.91, "Tl": 0.87, "Bi": 2.21, "F": -0.81}, "mean_basin_volumes_Å3": {"Rb": 26.5, "Tl": 31.5, "Bi": 17.6, "F": 17.6}}, "structure": {"cell": {"a": 6.417, "b": 7.07, "c": 11.27, "beta": 123.32}, "sites": [["Rb", "2a", 0, 0, 0], ["Tl", "4e", 0.2224, 0.0461, 0.736], ["Bi", "2d", 0.5, 0, 0.5], ["F", "4e", 0.1637, 0.152, 0.4734], ["F", "4e", 0.2507, 0.7408, 0.4152], ["F", "4e", 0.3955, 0.0759, 0.2774]], "relaxed_in": "r²SCAN", "starting_structure": "a calculated one from the Alexandria database"}, "ground_state": {"method": "r²SCAN", "program": "our DFT code", "energy_above_hull_meV_per_atom": 45, "magnetic_order": "none"}, "run_times": {"this_property": ["Our DFT code, r²SCAN single point with Bader charges (20 atoms, 96 k-points): 7 s on 16 vCPUs (AMD EPYC)."]}}